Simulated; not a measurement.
{"formula": "CuSCN", "space_group": "R3m", "property": "point defect", "of": {"defect": "Cl on S's site"}, "method": {"name": "HSE06 supercell at one k-point, with the atoms held where r²SCAN left them after a search in PBEsol, and corrected for its size", "program": "VASP 6.6.1, with our DFT code for the band gap and the permittivities, and pydefect 0.10.1 for the correction", "known_error": "Twenty donors' levels were 0.13 eV from measured ones on average, but the eight deeper than 0.1 eV were 0.3 off and the worst 1.2."}, "notes": ["Charges from +1 to −1 were calculated, in a supercell of 48 atoms whose images lie 9.6 Å apart. There, at one mean-value k-point, away from Γ, VASP relaxed ten defect structures with PBEsol, and then, with r²SCAN, the best at each charge that the defect held. A relaxation stops, often at its first step in the second functional, once it is predicted to gain under 4 meV more in the first or 8 meV in the second, and that gain is counted. One that runs out of steps may have up to 50 meV left. The size correction (after Kumagai and Oba) uses a static permittivity of 4.8 to 6.4 by axis.", "Only the nearest neighbours are listed, so longer bonds may be left out.", "The remaining notes are on the crystal's structure and ground state.", "r²SCAN puts Cu's and Ag's filled d levels too high, so such a compound's gap is typically 0.6 to 1.1 eV too narrow, and can close."], "caution": "Some of these results are doubtful; see the notes after them.", "structure": {"cell": {"a": 3.788, "c": 16.377}, "sites": [["Cu", "3a", 0, 0, 0], ["C", "3a", 0, 0, 0.1862], ["N", "3a", 0, 0, 0.115], ["S", "3a", 0, 0, 0.2876]], "relaxed_in": "r²SCAN", "starting_structure": "a calculated one from the Materials Project"}, "values": {"host_band_gap_eV": 3.42, "stable_charges": [0, -1], "transition_levels": [{"charges": "0/-1", "above_valence_band_eV": 0.69, "below_conduction_band_eV": 2.73}]}, "ground_state": {"method": "r²SCAN", "program": "our DFT code", "energy_above_hull_meV_per_atom": 286, "magnetic_order": "none"}, "notes_on_the_results": {"notes": ["VASP then ran HSE06 on two of the defect's structures and on the perfect cell, with the atoms held. Those are the states that were stable in r²SCAN or might become so, and the hybrid hasn't tested any other charge. The valence-band top is the perfect cell's highest level, moved by r²SCAN's step from its k-point to the true top, and the gap of 3.4 eV is HSE06's by our DFT code.", "As the Fermi level rises through the gap, the defect's charge goes from 0 to −1. (0/−1) lies 0.69 eV above the valence-band top and 2.73 eV below the conduction-band bottom. No positive state was found to be stable in the gap.", "Counting from the valence-band top, the study from r²SCAN's energies, in the same gap, has (0/−1) at 0.75 eV.", "At a charge of 0, with one unpaired electron and 62% of the atoms' spin on one Cu, it has 3 Cu at 2.30 to 2.41 Å, where S had 1 C at 1.66 Å and 3 Cu at 2.31 Å (of which 1 C is now 2.90 Å away), and lies 0.9 Å off the site, and one C atom has moved 1.2 Å off its site. At a charge of −1, it has 3 Cu at 2.31 to 2.38 Å, where S had 1 C at 1.66 Å and 3 Cu at 2.31 Å (of which 1 C is now 3.29 Å away), and lies 1.2 Å off the site, and one Cu atom has moved 1.1 Å off its site.", "At a charge of −1, HSE06 leaves a force of 1.0 eV/Å, net of any in the perfect cell, on an atom, so that state might gain up to some tenths of an eV by relaxing.", "HSE06 often makes so wide a gap too narrow, by a few tenths of an eV or, in the widest, by over 2 eV, so levels may lie further from one edge or both than is given, and one just inside the true gap may be missed."]}, "run_times": {"this_property": ["Our DFT code, r²SCAN single point (4 atoms, 196 k-points): 5 s on 4 vCPUs (Intel Xeon Platinum 8259CL).", "Our DFT code, HSE06 single point with band energies (4 atoms, 196 k-points, bands at 1 k-point): 9 s on 16 vCPUs (AMD EPYC).", "Our DFT code, r²SCAN single point with band energies (4 atoms, 320 k-points, bands at 4 k-points): 3 s on 4 vCPUs (Intel Xeon 6975P-C).", "Our DFT code, r²SCAN DFPT Γ-point phonons, permittivity and Born charges with their ground state (4 atoms, 196 k-points, further k-points of its own for the field's response): 38 s on 4 vCPUs (Intel Xeon Platinum 8259CL).", "pydefect, finite-size charge corrections, 10 runs: 2 to 4 s each on 4 vCPUs, summing to 26 s.", "Its runs, timed or not, include those on the perfect crystal, and the semilocal search for the defect's structures."]}}